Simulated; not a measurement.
{"property": "adsorption energy", "adsorbate": "iPrOH", "adsorbate_name": "isopropanol", "adsorbate_formula": "C3H8O", "surface": "bare amorphous InGaZnO₄", "series": ["Adsorption of water and the alcohols, ROH, on bare amorphous InGaZnO₄, changing the group R"], "definition": "The energy of the slab with one adsorbate, less those of the relaxed clean slab and the free adsorbate, so that a negative one means binding. It has no zero-point, thermal or spin–orbit term.", "method": "Plane-wave PAW DFT, with a dipole correction and Gaussian smearing of 0.01 eV, extrapolated to none. r²SCAN+rVV10 relaxed the slabs at a cutoff of 570 eV with the Γ point. rev-vdW-DF2, RPBE-D3, HSE06-D3 and ωB97M-V are self-consistent single points on those structures, at 510 eV (570 for ωB97M-V). D3 is the dftd3 library's, with zero damping for RPBE and Becke–Johnson damping for HSE06. The free adsorbate is in a box, at Γ, relaxed from a conformer that the learned potential OrbMol chose. The DFT code's cutoffs are the middle of a smooth edge, and its single points have its search for lower electronic states. The slab's runs have no spin, and that with the adsorbate was tested for a magnetic state.", "slab": "The slab was cut from a glass that the learned potential PET-MAD-S 1.6 quenched from the melt, and that r²SCAN+rVV10 relaxed to zero stress. Its lower part is held, and carries three split water molecules. That potential placed the water, and annealed the slab, and r²SCAN+rVV10 then chose among several forms. Its cell has 51 O, 12 Zn, 12 In, 12 Ga and 6 H, and one adsorbate on one side, which is 0.86 per nm².", "search": "The learned potential PET-MAD with D3 and another learned potential proposed poses from 240 starts and 48 further moves. DFT took a few steps in 10 trials, and went on to relax 4. The search was for the whole molecule, and didn't look for its reactions, whose products may lie much lower. Starts were put in contact, so a barrier may lie between the gas and a structure here.", "known_errors": "Against 25 measured energies of small molecules on bare MgO, TiO₂ and ZnO, r²SCAN+rVV10 passed our check. It missed them by 0.12 eV on average (20% of their mean), always binding too strongly, and changes between like cases by 0.08 eV (23%). The other methods' errors in the energies were 9% in rev-vdW-DF2, 17% in RPBE-D3, 24% in HSE06-D3 and 19% in ωB97M-V. None of those faces was a glass, so this case counts as unchecked. In 76 adsorptions of molecules on silicon and, less often, its oxide and nitride, mostly weak ones, the mean differences from our values corrected to CCSD(T) were 8% (0.05 eV) for r²SCAN+rVV10, 10% for rev-vdW-DF2, 12% for ωB97M-V, 15% for RPBE-D3 and 17% for HSE06-D3. In 70 random cases, two searches that were at least as thorough as this one differed by over 0.05 eV in five (by up to 1.2 eV, or about 50%), and in a sixth only one of them found a minimum with the molecule whole. So a lower structure is missed in a few per cent or more. In 25 cases, 1.3 to 2 times the area moved the energy by 0.02 eV on average (1%), and 0.19 at most. In 27 cases on nine crystalline faces, a slab half as thick again moved it by 0.01 eV on average (1%) and 0.08 at most, but on rutile TiO₂(110) the thickness moved it by up to 0.3 eV (12%). ", "notes": ["This is one patch of 1.2 nm² of one glass, whose sites differ from each other and from other patches'."], "adsorption_energy_eV": {"r²SCAN+rVV10": -1.82, "rev-vdW-DF2": -1.6, "RPBE-D3": -1.56, "HSE06-D3": -1.76, "ωB97M-V": -1.79}, "agreement": "The 5 functionals agree on the sign. They span 0.26 eV, or 14% of r²SCAN+rVV10's value.", "log10_of_the_desorption_rate_per_s": {"about": "Only an estimate, which takes the binding energy for the barrier. Its prefactor of 1e16 per second is assumed, and could be off by two or three powers of ten. Each 0.1 eV of error in the energy is about another, and r²SCAN+rVV10 mostly binds too strongly, so the true rate is probably higher, and may lie outside the range. A reaction may come first.", "150 °C": {"r²SCAN+rVV10": -6, "range_over_the_functionals": [-6, -3]}, "300 °C": {"r²SCAN+rVV10": 0, "range_over_the_functionals": [0, 2]}}, "in_r²SCAN+rVV10": {"geometry": {"about": "A bond here is a distance within 0.4 Å of the sum of two covalent radii, or 0.3 Å with H.", "binding": "Its O is bonded to 1 Zn of the surface. It donates 1 hydrogen bond.", "bonds_to_the_surface": {"adsorbate O (which had bonds to 1 C and 1 H) to surface Zn (which had bonds to 3 O)": {"ang": [2.01], "bond_index_ICOBI": [0.2]}}, "hydrogen_bonds_ang": [{"adsorbate O–H···O": 1.64}], "height_of_its_lowest_O_over_the_outermost_O_ang": 0.12, "its_most_changed_bonds_free_and_adsorbed_ang": {"O–H": [[0.961, 1.014]], "C–O": [[1.432, 1.461]]}, "angles_free_and_adsorbed_deg": {"at its bonded O": [[108.0], [110.4]]}, "largest_move_in_the_slab_but_for_H_ang": {"Zn": 0.33}, "shortest_distance_to_its_periodic_images_ang": 6.55}, "parts_of_the_energy_eV": {"straining_the_slab": 0.32, "straining_the_adsorbate": 0.1, "joining_the_two_in_those_shapes": -2.24}, "rVV10's_term_within_the_whole_eV": -0.28, "bader_charges_e": {"net_on_the_adsorbate's_atoms": 0.05, "at_its_closest_bonds_before_and_after": {"adsorbate O (which had bonds to 1 C and 1 H)": [-1.11, -1.19], "surface Zn (which had bonds to 3 O)": [1.28, 1.33]}}, "dipole_of_the_free_adsorbate_debye": 1.6, "shift_of_the_vacuum_level_on_adsorption_eV": -0.84, "other_relaxed_structures": [{"binding": "Its O is bonded to 1 Zn of the surface. It donates 1 hydrogen bond.", "closest_bonds": ["adsorbate O (which had bonds to 1 C and 1 H) to surface Zn (which had bonds to 3 O), 2.00 Å"], "energy_from_the_same_zero_eV": -1.78}, {"binding": "Its O is bonded to 1 Ga of the surface.", "closest_bonds": ["adsorbate O (which had bonds to 1 C and 1 H) to surface Ga (which had bonds to 4 O), 2.07 Å"], "energy_from_the_same_zero_eV": -1.46}], "structure": {"about": "In Å, from the slab's nearest atom, with z along the outward normal.", "cell_ang": [[10.829, 0.0, 0.0], [0.318, 10.751, 0.0], [0.0, 0.0, 32.0]], "adsorbate": ["C 0.41 3.35 1.72", "C 1.74 2.62 1.69", "C 2.93 3.55 1.71", "O 1.84 1.83 0.47", "H 0.33 4.04 0.89", "H -0.42 2.64 1.67", "H 0.31 3.91 2.65", "H 1.80 1.90 2.52", "H 3.86 2.98 1.65", "H 2.89 4.26 0.88", "H 2.94 4.13 2.63", "H 1.12 1.11 0.46"], "nearest_atoms_of_the_slab": ["O 0.00 0.00 0.00", "Zn 1.77 2.80 -1.29", "O 4.03 6.54 0.35", "Ga -0.54 0.87 -1.56", "O 2.08 4.64 -1.62", "Ga 1.02 -1.23 -0.93", "O 3.08 1.53 -2.19", "O -0.10 2.59 -1.87", "O 2.85 -1.21 -0.52", "Zn 4.02 0.04 -1.18", "O 0.71 -0.29 -2.48", "In 5.49 5.77 -0.81", "O 4.89 4.19 -1.99", "O -0.76 5.60 -2.08", "Ga 0.98 6.09 -1.97"]}}, "orbital_levels_from_the_vacuum_eV": {"about": "A thin slab's edges differ from a thick crystal's, and may be those of either face. An empty level within 1.2 eV of the vacuum is left out.", "r²SCAN+rVV10": {"clean_slab_over_the_whole_zone": {"highest_filled": -7.22, "lowest_empty": -5.28}, "free_adsorbate": {"highest_filled": -6.49}, "with_the_adsorbate_on_the_mesh": {"highest_filled": -6.49, "lowest_empty": -4.43, "shares_of_those_on_the_adsorbate": [0.0, 0.01]}}, "HSE06": {"clean_slab_over_the_whole_zone": {"highest_filled": -8.01, "lowest_empty": -4.99}, "free_adsorbate": {"highest_filled": -7.42}, "with_the_adsorbate_on_the_mesh": {"highest_filled": -7.32, "lowest_empty": -4.14, "shares_of_those_on_the_adsorbate": [0.01, 0.01]}}}, "runs_below": "They are those on the slab with its adsorbate, and any that ran out of memory. The references' had like inputs, and are left out with their warnings. The first steps were stopped after six on purpose, which the DFT code can call a failure.", "run_times": ["relaxations with a learned potential, and not DFT (105 atoms): 34 s on one shared H100.", "search for poses with the learned potential PET-MAD-S 1.6.0 and D3 (105 atoms): 941 s on 16 vCPUs (AMD EPYC).", "r²SCAN+rVV10 first steps from several poses in the DFT code, 3 runs (105 atoms): 138 to 312 s each on 8 vCPUs (AMD EPYC).", "r²SCAN+rVV10 relaxation, 4 runs (105 atoms): 49 to 267 s each on 8 vCPUs (AMD EPYC, Intel Xeon).", "r²SCAN+rVV10 single point, 3 runs (105 atoms): 172 to 438 s each on 8 vCPUs (Intel Xeon).", "rev-vdW-DF2 and RPBE single points (105 atoms): 76 s on 8 vCPUs (AMD EPYC).", "HSE06 single point (105 atoms): 522 s on 8 vCPUs (AMD EPYC).", "run in the DFT code that needed more memory: 620 s on 8 vCPUs (AMD EPYC).", "ωB97M-V single point (105 atoms): 2,024 s on 16 vCPUs (Intel Xeon)."]}